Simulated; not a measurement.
{"formula": "ZnCl2", "space_group": "Pna2_1", "property": "spin–orbit splittings at the band edges", "method": {"name": "r²SCAN with spin–orbit coupling", "program": "dft", "known_error": "In our tests on 11 semiconductors with no atom heavier than tellurium, r²SCAN's split-off energies were typically 5% under the measured ones (in Carrier and Wei, arXiv:cond-mat/0403409), while its gaps are usually too narrow, and its spin splittings have had only one test against measurement (Sakano et al., arXiv:1205.3005)."}, "notes": ["The bands, and so the gap, were made self-consistent with spin–orbit coupling, with no atom moved.", "The remaining notes are on the crystal's structure and ground state.", "The gap of a halide in r²SCAN+rVV10 is typically 25 to 35% too narrow, by our tests."], "structure": {"cell": {"a": 6.367, "b": 7.518, "c": 6.055}, "sites": [["Zn", "4a", 0.0839, 0.125, 0], ["Cl", "4a", 0.0751, 0.1259, 0.3755], ["Cl", "4a", 0.0807, 0.6268, 0.3744]], "relaxed_in": "r²SCAN+rVV10", "starting_structure": "a calculated one from the Materials Project"}, "values": {"r²SCAN_gap_without_the_coupling_eV": 4.68, "r²SCAN_gap_with_the_coupling_eV": 4.65, "valence_top_at": "Γ", "conduction_bottom_at": "Γ", "valence_split_off_energy_eV": 0.095, "valence_spin_splitting_meV": 0, "valence_spin_splitting_coefficient_α_eV_Å": "under 0.05", "conduction_spin_splitting_meV": 0, "conduction_spin_splitting_coefficient_α_eV_Å": "under 0.05"}, "ground_state": {"method": "r²SCAN+rVV10", "program": "dft", "energy_above_hull_meV_per_atom": 0, "magnetic_order": "none"}, "notes_on_the_results": {"notes": ["Without the coupling, the valence edge at Γ has three levels within 43 meV. With it, the second pair of levels there lies 26 meV lower than the first, and the third 112 meV lower. That fits one threefold level which the crystal field has split, with a split-off energy of 95 meV, though the levels' orbitals weren't examined.", "Without the coupling, the conduction edge isn't a threefold level that lies clear of the other bands, so it gets no split-off energy.", "Spins at the valence edge: the band's two branches lie within 1 meV of each other. Near Γ they have no splitting that is linear in k, or one with a coefficient under 0.05 eV Å. The fit gives about 0.024, which is too small to be resolved here.", "Spins at the conduction edge: the band's two branches lie within 1 meV of each other. Near Γ they have no splitting that is linear in k, or one with a coefficient under 0.05 eV Å."]}, "run_times": {"this_property": ["r²SCAN single point, 2 runs (12 atoms): 6 s (36 k-points) and 19 s (150 k-points) on 4 vCPUs (AMD EPYC).", "r²SCAN single point with band energies (12 atoms, 36 k-points, bands at 72 k-points): 11 s on 16 vCPUs (AMD EPYC).", "r²SCAN single point with band energies (12 atoms, 36 k-points, bands at 4 k-points): 10 s on 4 vCPUs (AMD EPYC).", "r²SCAN+SOC single point with band energies (12 atoms, 36 k-points, with a search for the band edges over many further k-points): 39 s on 16 vCPUs (AMD EPYC).", "Together these used 16 vCPU-minutes."]}}